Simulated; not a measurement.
{"film": "amorphous InGaZnO₄ of low density (5.24 g/cm³)", "defect": "one added H", "method": "Plane-wave PAW DFT in VASP 6.6.1, with the potentials In_d, Ga_d_GW, Zn, O and H, at 450 eV, in a periodic amorphous cell of about 72 metal atoms, made self-consistent at the one k-point (¼, ¼, ¼). Each run begins with a rough one in PBEsol, which in a charged cell gives a BRMIX warning, as it starts from neutral atoms. Every run is a single point at a structure that r²SCAN relaxed in our DFT code, in a cell that a learned potential had quenched. A defect's structure is a minimum from a search about one site. It needn't be the lowest there, nor its charge the stable one. The cell has one defect for about 100 O, and a uniform background cancels any charge. Its O are matched to the perfect film's by the least movement, which also names any vacant site, and a distance from the defect is from the nearest of that site and its H. r²SCAN and LAK are meta-GGAs, and HSE06 is a screened hybrid. A quadrupole coupling, as NMR sees it, is C_Q = eQV_zz/h, where V_zz is the largest principal value in size of the electric field gradient at the nucleus, with the atoms at rest and no spin. η is that tensor's asymmetry, from 0 to 1, and near 1 the sign of C_Q means little. Q is 2.85783 for ²H, −25.58 for ¹⁷O, 772 for ¹¹⁵In, 107 for ⁷¹Ga and 122 for ⁶⁷Zn, in mb (Pyykkö, Mol. Phys. 116, 1328, 2018), the last good to 8%. The cores are frozen, so their polarisation is left out. The atoms described are any H, any hydroxyl's O, the nearest metal to any H on metal and, where electrons are trapped, the nearby metal or pair of metals whose spheres gain most s electrons in r²SCAN. Beside an H, those must also match the metals that hold the electrons in our DFT code. If that leaves no O or no metal, the most changed one is added, which is that within 4 Å whose 1s level the defect moves most, up or down. In, Ga and Zn count as bonded to O within 2.65, 2.35 and 2.5 Å, and to H within 2.45, 2.2 and 2.25, and H to O within 1.3.", "film's_making": "The film is modelled by 8 cubic, periodic and stoichiometric cells of 168 atoms, with no surface and no hydrogen of their own. A learned potential cooled each from a melt, at 10 K/ps from 1,900 to 700 K, in a swollen box that it then released, which left it less dense, with wider voids. r²SCAN relaxed the cells to zero pressure, though a cube keeps a shear stress of about 1 GPa, and aged them: it put a vacancy (neutral, and +2) or a proton at each O, or a hydride beside each metal atom, relaxed, undid that and relaxed again, and kept any form that was over 0.04 eV lower with no O–O or metal–metal bond. A wider search can still find lower ones. A sputtered or ALD film isn't made so, and its structure may differ.", "known_errors": "Against PySCF's r²SCAN with all electrons in 11 small molecules, the gradients at In, Ga and Zn were on average 10 to 12% too small with the usual potentials, and 2 to 4% with semicore ones, which free the next s and p shells. With either they were about 4% too small at O, and 3% too large at H. In four cells of amorphous InGaZnO₄, semicore potentials raised In's by 10%, Ga's by 9% and Zn's by 4%. No value here is corrected for that. In five defects' cells with the usual potentials, a cutoff of 600 eV or four k-points moved an element's in r²SCAN by under 1% on average. No larger cell was tried, and no second code has repeated a film.", "lab_check": "Against seven measured couplings of Zn, Ga and O in crystalline oxides and hydroxides, r²SCAN's median miss was 20%, which misses our bar of 15%, LAK's 20% and HSE06's 18%. r²SCAN's were 20 to 26% too small at three Ga, 43% at the one Zn, and up to 17% too large at three O. With semicore potentials, which we tried afterwards, its median miss was 18%. We found none at In or H, or in a film.", "series": "Quadrupole couplings: added H atoms in amorphous InGaZnO₄ of low density (5.24 g/cm³)", "cell": {"name": "cell 2, site 98", "atoms_with_no_defect": "In24 Ga24 Zn24 O96", "side_Å": 13.11, "film's_density_g/cm³": 5.24}, "charge": "−1", "hydrogen_is": "a hydroxyl", "atoms_within_4_Å_of_the_defect_or_described_below,_by_their_numbers_in_this_cell,_xyz_in_Å": "H 168: 0.00 0.00 0.00; O 144: 0.34 -0.87 -0.26; Zn 59: 2.26 -0.59 -1.20; In 17: -1.08 -2.35 0.80; In 7: -0.53 -1.56 -2.18; O 98: 1.37 1.27 2.13; O 94: 2.18 1.58 -0.89; O 147: -1.77 -0.88 2.05; O 118: -2.98 0.38 -0.06; Ga 44: 2.65 1.22 0.84; O 72: -2.30 -2.00 -1.00; O 116: 1.32 -0.81 -2.85; Ga 41: -2.51 2.08 0.39; O 106: -1.73 -0.07 -2.94; O 140: 3.45 -0.45 0.35; O 99: -1.67 2.97 -0.99; Zn 49: 0.21 2.86 2.20; O 148: 0.01 -3.62 -0.67; O 119: -1.74 2.60 1.99; Ga 40: -3.26 -0.38 -1.82; Zn 57: -3.66 -0.51 1.52; In 16: 0.48 -3.58 2.69", "about_this_form": ["Its H is bonded as at charge +1, and metals nearby trap the two further electrons. Except in Ga-rich films with no In, such forms nearly always lie over their site's form at +1 in HSE06, even with the Fermi level at the conduction edge.", "The film doesn't go back once this defect is undone, so its changes include a lasting rearrangement."], "nuclei": [{"nucleus": "²H of atom 168", "is": "a hydroxyl's H", "neighbours_(and_how_many_O_each_metal_has)": "nearest O at 0.967 and 2.83 Å; its O has Zn at 2.15 Å (5 O), In at 2.21 Å (6 O), In at 2.31 Å (5 O)", "C_Q_MHz": {"r²SCAN": 0.303, "LAK": 0.304, "HSE06": 0.305}, "η": {"r²SCAN": 0.02, "LAK": 0.02, "HSE06": 0.02}}, {"nucleus": "¹⁷O of atom 144", "is": "a hydroxyl's O", "neighbours_(and_how_many_O_each_metal_has)": "Zn at 2.15 Å (5 O), In at 2.21 Å (6 O), In at 2.31 Å (5 O); H at 0.967 Å", "from_the_defect_Å": 0.97, "in_the_perfect_film": "Zn at 1.97 Å (5 O), In at 2.06 Å (5 O), In at 2.06 Å (5 O)", "moved_from_there_Å": 0.34, "in_the_perfect_film_in_r²SCAN": {"C_Q_MHz": 4.99, "η": 0.35}, "C_Q_MHz": {"r²SCAN": -6.57, "LAK": -6.86, "HSE06": -6.55}, "η": {"r²SCAN": 0.19, "LAK": 0.16, "HSE06": 0.2}}, {"nucleus": "¹¹⁵In of atom 16", "is": "a metal with a share of the trapped electrons", "neighbours": "O at 2.10, 2.20 and 2.29 Å; nearest metal In at 2.74 Å", "from_the_defect_Å": 4.5, "in_the_perfect_film": "O at 2.05, 2.10, 2.13, 2.16 and 2.38 Å; nearest metal Zn at 2.79 Å", "moved_from_there_Å": 0.19, "s_electrons_gained_in_r²SCAN": 0.23, "in_the_perfect_film_in_r²SCAN": {"C_Q_MHz": -228, "η": 0.4}, "C_Q_MHz": {"r²SCAN": -424, "LAK": -432, "HSE06": -452}, "η": {"r²SCAN": 0.24, "LAK": 0.23, "HSE06": 0.24}}, {"nucleus": "¹¹⁵In of atom 17", "is": "a metal with a share of the trapped electrons", "neighbours": "O at 2.06, 2.21, 2.23, 2.31 and 2.33 Å; nearest metal In at 2.74 Å", "from_the_defect_Å": 2.71, "in_the_perfect_film": "O at 2.06, 2.06, 2.11, 2.15 and 2.26 Å; nearest metal Zn at 3.07 Å", "moved_from_there_Å": 0.81, "s_electrons_gained_in_r²SCAN": 0.06, "in_the_perfect_film_in_r²SCAN": {"C_Q_MHz": 227, "η": 0.56}, "C_Q_MHz": {"r²SCAN": 249, "LAK": 253, "HSE06": 265}, "η": {"r²SCAN": 0.18, "LAK": 0.12, "HSE06": 0.15}}], "other_atoms_within_4_Å": {"columns": "the atom (and its neighbours), its distance from the defect in Å, C_Q in MHz in the perfect film in r²SCAN, the same here in r²SCAN, LAK and HSE06, and η here in r²SCAN", "rows": ["Zn 59 (5 O) 2.62 -24.5 -33.3 -33.7 -34.5 0.44", "In 7 (6 O, was 5 O) 2.73 -189 104 105 109 0.06", "O 98 (InGaZn) 2.83 6.07 5.74 5.30 5.98 0.10", "O 94 (Ga2Zn) 2.84 5.55 5.25 4.83 5.44 0.57", "O 147 (InGaZn, was In2Ga) 2.85 5.13 4.10 3.77 4.23 0.92", "O 118 (Ga2Zn, was InGaZn) 3.00 6.47 6.22 5.92 6.35 0.64", "Ga 44 (4 O) 3.03 21.1 21.5 21.5 22.3 0.59", "O 72 (In2GaZn) 3.21 -2.80 3.83 3.60 4.02 0.19", "O 116 (InGaZn) 3.24 4.40 4.85 4.51 5.02 0.73", "Ga 41 (4 O) 3.29 -18.3 -14.7 -14.8 -15.5 0.85", "O 106 (InGa2) 3.42 4.87 4.90 4.49 5.16 0.74", "O 140 (In2GaZn) 3.50 3.62 3.10 2.82 3.29 0.07", "O 99 (In2Ga) 3.55 5.34 4.98 4.58 5.18 0.29", "Zn 49 (4 O) 3.61 18.4 18.0 18.2 18.1 0.25", "O 148 (In3Ga, was InGaZn) 3.68 -2.91 -3.06 -2.92 -3.15 0.89", "O 119 (Ga2Zn) 3.70 5.29 5.77 5.40 5.94 0.43", "Ga 40 (5 O, was 4 O) 3.75 18.2 16.1 16.2 16.5 0.23", "Zn 57 (4 O) 3.99 27.7 -22.8 -23.0 -23.8 0.32"]}, "run_times": ["r²SCAN ground state, with core levels and field gradients, in VASP, 2 runs (168 to 169 atoms): 751 to 1,088 s each on 16 vCPUs (AMD EPYC, Intel Xeon).", "LAK ground state, with core levels and field gradients, in VASP (169 atoms): 827 s on 16 vCPUs (Intel Xeon).", "HSE06 ground state, with core levels and field gradients, in VASP (169 atoms): 2,080 s on 16 vCPUs (Intel Xeon)."]}